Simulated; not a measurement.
{"formula": "Cu2Ag5Au5", "space_group": "C2/m", "property": "orbital make-up of the electronic states", "method": {"name": "r²SCAN, with Löwdin's projections of the states", "program": "our DFT code", "known_error": "In our tests on 61 crystals, our DFT code and VASP agreed within 0.05 eV on a centre and 1 point on a share nine times in ten, but another choice of orbitals often changes a share by 10 to 60% of itself, and typically moves a centre by 0.1 eV, or by 0.3 for an early metal's d and 0.7 for a metal's p."}, "notes": ["Our DFT code projects the states on free atoms' orbitals, made orthogonal by Löwdin's method, and our own script averages over energy, so counts and shares are approximate.", "A shell's centre is the mean energy of the middle 80% of its filled states, over all its element's atoms, and its marks are the means around their 10% and 90% points. Its count includes its share of the bonds, so a formally empty shell has one too.", "Energies are from the Fermi level, and states are counted down to −12 eV. A shell may have gaps between its marks, so its centre is a mean and needn't be a level. Weight in a distant band can pull a mark far out, and the centre too.", "Densities of states are of both spins, and are converged to about 5%, except beside narrow peaks and in dips. Those at the Fermi level are averaged over about 0.1 eV, so beside a steep edge they take in its tail.", "These states are calculated without spin–orbit coupling, which would split Au 5d."], "caution": "Some of these results are doubtful; see the notes after them.", "structure": {"cell": {"a": 12.05, "b": 4.073, "c": 8.987, "beta": 116.26}, "sites": [["Cu", "4i", 0.4156, 0, 0.7514], ["Ag", "2a", 0, 0, 0], ["Ag", "4i", 0.0787, 0, 0.7489], ["Ag", "4i", 0.1679, 0, 0.4996], ["Au", "2d", 0, 0.5, 0.5], ["Au", "4i", 0.2443, 0, 0.2495], ["Au", "4i", 0.3398, 0, 0.0027]], "relaxed_in": "r²SCAN", "starting_structure": "a calculated one from the Alexandria database"}, "values": {"filled_shells": {"Cu 3d": {"electrons_per_atom": 9.8, "centre_eV": -2.32, "lower_mark_eV": -3.9, "upper_mark_eV": -1.8}, "Ag 4d": {"electrons_per_atom": 9.9, "centre_eV": -4.77, "lower_mark_eV": -6.3, "upper_mark_eV": -3.0}, "Au 5d": {"electrons_per_atom": 9.8, "centre_eV": -4.44, "lower_mark_eV": -6.3, "upper_mark_eV": -2.5}}, "states_at_the_fermi_level_per_eV_per_atom": 0.24, "mean_states_per_eV_per_atom_in_ranges_from_the_fermi_level": {"−1.5 to 0 eV": 0.27, "−0.3 to 0 eV": 0.26, "0 to 0.3 eV": 0.26, "0 to 1.5 eV": 0.25}, "shares_at_the_fermi_level_percent": {"Au 5d": 11, "Ag 4d": 8, "Cu 3d": 6, "the rest": 75}, "states_at_the_fermi_level_per_eV_per_atom_of_its_element": {"Cu 3d": 0.082, "Ag 4d": 0.044, "Au 5d": 0.067}}, "ground_state": {"method": "r²SCAN", "program": "our DFT code", "energy_above_hull_meV_per_atom": 51, "magnetic_order": "none"}, "notes_on_the_results": {"notes": ["Within 1.5 eV of the Fermi level the density of states, per eV and atom and averaged over about 0.1 eV, is highest (0.31) at the lower end of that range. Within 1.5 eV of the Fermi level it is lowest (0.24) at the Fermi level.", "The rest of the states lies in shells that aren't named, such as most elements' outer s, or in no orbital, as between the atoms. At the Fermi level it is so large that the named shells are a poor description. Most metals' empty p shells aren't projected on, so their neighbours' counts and shares take in part of that weight."]}, "run_times": {"this_property": ["Our DFT code, r²SCAN single point with density of states (12 atoms, 10×10×10 k-mesh, 18×18×18 k-mesh for the density of states): 11 min on 16 vCPUs (Intel Xeon)."]}}